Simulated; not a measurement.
{"property": "migration barrier, by several methods", "host": "BAs", "host_structure": "zinc-blende", "defect": "interstitial Br", "charge": -1, "unpaired_electrons": 0, "definition": "The highest point of the lowest path that was found on which the guest can travel without end in at least one direction, counted from the defect's lowest form (a form is a relaxed local minimum), at a fixed charge and spin. As for diffusion in equilibrium, the path needn't pass through that form, though a guest that starts there has to get out of it first. The guest may take a host atom's site while that atom stays beside it (within 3.3 Å for the lowest form, unless the path has a lower one, and about 4.7 Å on the way, or 0.3 Å more in the larger cell). It leaves out the energy to form the defect, and any trapping at others. That path is r²SCAN's, for travel in all three dimensions. A rough first look in r²SCAN tried the charges +1 and −1. This one was taken as the lowest of those over part of the gap. It needn't be the stable one at a given Fermi level.", "in_every_method": "The structures are r²SCAN's, in fixed supercells on the host's r²SCAN lattice, and the other methods' values are at those. A method shares the doubts of those that it builds on. There is no zero-point, thermal or spin–orbit term, and the two functionals have no added dispersion term. The values are for supercells with no spin polarisation, and a state with opposite moments on two parts of the defect can be lower. A charged cell has a uniform background, and no correction, which would nearly cancel in a barrier.", "check_against_measurements": "Only the two functionals were set against measurements of anything like this defect. The search can miss a lower form or path, which no later method would mend, and a measured barrier can include trapping or be along a harder direction.", "methods": [{"method": "r²SCAN", "program": "dft", "how": "Plane-wave PAW DFT, on the host's r²SCAN lattice, with the supercell fixed and all atoms free. Forms were relaxed from many starts and joined by climbing-image elastic bands, in r²SCAN at 420 eV, in 64 sites with 2×2×2 k-points. The search then went on from its low forms and hops in 216 sites with one mean-value k-point. In all it took 61 relaxations and 36 bands in r²SCAN. r²SCAN's barrier is from single points on the deciding structures, at 520 eV with 2×2×2 k-points. Those runs were made earlier, and aren't among the times below.", "known_error": "It missed 10 loosely measured barriers of interstitials, most in nitrides, by 0.43 eV on average (at worst 1.15 too low).", "barrier_eV": 1.01}, {"method": "HSE06", "program": "dft", "how": "r²SCAN's value, plus the change from r²SCAN to HSE06 in self-consistent single points, in 64 sites at 520 eV with 2×2×2 k-points.", "known_error": "With its own structures it did about as well as r²SCAN on those.", "barrier_eV": 1.11}, {"method": "RPA+ on r²SCAN's orbitals", "program": "dft", "how": "r²SCAN's value, plus the change from r²SCAN to exact exchange with random-phase correlation and a local short-range correction, evaluated once on r²SCAN's orbitals. That is for the whole cell of 64 sites at 500 eV, without the cores' correlation, at the one k-point (½, ½, 0).", "known_error": "It wasn't checked on this sort of defect, and was no nearer than r²SCAN to other guests' measured barriers. Another k-point moved its change by up to 0.24 eV in a test with a small gap, and by 0.03 or less in four others.", "doubts": ["Some of these results are doubtful; see the notes after them."], "barrier_eV": 1.06, "each_run_with_its_scf": ["13.7 minutes on 32 vCPUs, with 18 GiB", "13.6 minutes on 32 vCPUs, with 18 GiB"], "notes_on_the_results": {"doubts": ["r²SCAN's gap at that k-point is only 0.43 eV in one structure, and the RPA is unsure at small gaps."]}}, {"method": "RPA+ on HSE06's orbitals", "program": "dft", "how": "HSE06's value, plus the change from HSE06 to exact exchange with random-phase correlation and a local short-range correction, evaluated once on HSE06's orbitals. That is for the whole cell of 64 sites at 500 eV, without the cores' correlation, at the one k-point (½, ½, 0).", "known_error": "It wasn't checked on this sort of defect, and was no nearer than r²SCAN to other guests' measured barriers. Other k-points moved its change by up to 0.05 eV in five hops in Si and Ge.", "barrier_eV": 1.09, "each_run_with_its_scf": ["16.7 minutes on 32 vCPUs, with 21 GiB", "16.6 minutes on 32 vCPUs, with 21 GiB"]}, {"method": "CCSD(T) embedded in RPA+", "program": "dft", "how": "The value in RPA+ on HSE06's orbitals, plus the change when coupled cluster with singles, doubles and perturbative triples replaces it for 62 electrons on and around 1 Br, 3 As and 4 B, in the same cell and at the same k-point. It keeps about 8 to 11 virtual natural orbitals for each occupied one, with an MP2 correction for more. The rest of the crystal stays in RPA+.", "known_error": "It wasn't checked on this sort of defect, and was no nearer than r²SCAN to other guests' measured barriers. A larger region or more virtual orbitals moved it by up to 0.03 eV in five simple closed-shell hops.", "doubts": ["Some of these results are doubtful; see the notes after them."], "barrier_eV": 1.11, "each_run_with_its_scf_and_rpa": ["42.1 minutes on 32 vCPUs, with 43 GiB", "44.1 minutes on 32 vCPUs, with 36 GiB"], "notes_on_the_results": {"doubts": ["The region's orbitals weren't clearly set apart from the rest in both structures, so the two regions may not be alike.", "The program warned of embedding_orbital_count_uncertain, as given below."]}}], "warnings_in_those_runs": {"correlation_precision": "With these settings, the correlated method runs partly below double precision.", "embedding_orbital_count_uncertain": "The ccsd_t region doesn't have a well-defined number of occupied orbitals, so its energy can jump between runs."}, "structures": {"about": "r²SCAN's places in the smaller cell, in Å, of the atoms near the change, at the minimum and then at the saddle, where like atoms are paired by nearness. The saddle needn't lie beside the minimum, so the arrows needn't show a single hop, and an atom's periodic image may be nearer to the guest than the place that is shown. A star marks CCSD(T)'s region.", "unit_cell_ang": [[4.784, 0.0, 0.0], [0.0, 4.784, 0.0], [0.0, 0.0, 4.784]], "supercell_ang": [[0.0, 0.0, 9.568], [9.568, 0.0, 0.0], [0.0, 9.568, 0.0]], "atoms": ["Br* 0.00 0.00 0.00 → 0.36 0.35 -0.17", "As* 1.04 1.04 1.84 → 0.35 0.36 2.00", "B* -1.27 -1.27 -0.56 → -1.14 -1.14 -0.44", "B* 1.67 -0.82 2.41 → 1.69 -0.98 2.51", "B* -0.82 1.67 2.41 → -0.98 1.69 2.51", "B* 1.75 1.75 -0.09 → 1.85 1.85 -0.44", "As* 2.85 0.36 3.59 → 2.82 0.33 3.55", "As* 0.36 2.85 3.59 → 0.33 2.82 3.55", "As 0.26 -2.24 -1.49 → 0.29 -2.16 -1.43", "As -2.24 0.26 -1.49 → -2.16 0.29 -1.43", "As 2.89 2.89 1.12 → 2.75 2.75 1.08", "As 2.75 0.38 -1.30 → 2.87 0.42 -1.43", "As 0.38 2.75 -1.30 → 0.42 2.87 -1.43", "B 1.51 -0.87 -2.50 → 1.55 -0.84 -2.52", "B -0.87 1.51 -2.50 → -0.84 1.55 -2.52", "As -2.01 0.36 3.45 → -2.12 0.38 3.55", "As 0.36 -2.01 3.45 → 0.38 -2.12 3.55", "B 1.57 1.57 4.73 → 1.56 1.56 4.68", "B 4.00 1.57 2.31 → 3.94 1.53 2.27", "B 1.57 4.00 2.31 → 1.53 3.94 2.27", "As -2.12 -2.12 1.04 → -2.04 -2.04 1.08", "B -0.85 -0.85 4.66 → -0.85 -0.85 4.68"]}, "run_times": ["r²SCAN single point, in the DFT code, 2 runs (65 atoms): 14 to 15 s each on 16 vCPUs (AMD EPYC).", "HSE06 single point, in the DFT code, 2 runs (65 atoms): 91 to 96 s each on 16 vCPUs (AMD EPYC).", "RPA+ single point on r²SCAN's orbitals, in the DFT code, 2 runs (65 atoms): 815 to 822 s each on 32 vCPUs (AMD EPYC).", "RPA+ single point on HSE06's orbitals, in the DFT code, 2 runs (65 atoms): 1,000 to 1,002 s each on 32 vCPUs (AMD EPYC).", "CCSD(T) within RPA+ single point on HSE06's orbitals, in the DFT code, 2 runs (65 atoms): 2,526 to 2,649 s each on 32 vCPUs (AMD EPYC)."]}